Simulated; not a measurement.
{"series": "on several surfaces: first NMe₂ is adsorbed alone; and in this step it breaks at its N–C bond", "what_changes": "the surface", "about": "These values are gathered from the members' own records, and the series may have further members that aren't given here. A pair of members is compared in the methods that have both. The methods disagree on it if two put it in opposite orders, each by more than any stated margin, and it's otherwise too close to tell if one is within that margin. Signs are counted likewise. A percentage is null where the mean size is within the margin. Agreement between methods doesn't show that they're right.", "quantities": [{"quantity": "the barrier from the lowest earlier minimum on the surface to the saddle, in eV", "methods_and_checks": [{"for": ["bare Co(0001)", "bare Rh(111)"], "about": "Plane-wave PAW DFT on slabs in the DFT code, with no zero-point terms. A learned potential proposed the structures, r²SCAN+rVV10 converged them, and any other method is a single point on those. This sort of step hasn't been checked against measurements. Where 17 of our saddles' energies from the gas were set against experiments, mostly for small molecules on silicon and metals, r²SCAN+rVV10 was off by 0.38 eV on average (70% of their mean size), and too low in 16. On the same structures the error was 0.30 eV (55%) in rev-vdW-DF2, 0.28 eV (51%) in RPBE. The methods' agreement is therefore also counted without them."}, {"for": ["bare Cu(111)", "bare Ir(111)", "bare Mo(110)", "bare Pt(111)", "bare Ru(0001)", "bare Ta(110)", "bare W(110)"], "about": "Plane-wave PAW DFT on slabs in the DFT code, with no zero-point terms. A learned potential proposed the structures, r²SCAN+rVV10 converged them, and any other method is a single point on those. This sort of step hasn't been checked against measurements. Where 17 of our saddles' energies from the gas were set against experiments, mostly for small molecules on silicon and metals, r²SCAN+rVV10 was off by 0.38 eV on average (70% of their mean size), and too low in 16. On the same structures the error was 0.30 eV (55%) in rev-vdW-DF2, 0.28 eV (51%) in RPBE. RPBE has no dispersion term, so can put a state that dispersion binds, as it does a large adsorbed molecule, far too high. The methods' agreement is therefore also counted without it."}], "members": [{"member": "bare Co(0001)", "r²SCAN+rVV10": 1.4, "rev-vdW-DF2": 1.26, "RPBE": 1.35}, {"member": "bare Cu(111)", "r²SCAN+rVV10": 1.75, "rev-vdW-DF2": 1.74, "RPBE": 1.79}, {"member": "bare Ir(111)", "r²SCAN+rVV10": 1.66, "rev-vdW-DF2": 1.57, "RPBE": 1.59}, {"member": "bare Mo(110)", "r²SCAN+rVV10": 1.35, "rev-vdW-DF2": 1.31, "RPBE": 1.4}, {"member": "bare Pt(111)", "note": "Its own record lists a doubt.", "r²SCAN+rVV10": 1.79, "rev-vdW-DF2": 1.72, "RPBE": 1.77}, {"member": "bare Rh(111)", "note": "Its own record lists a doubt.", "r²SCAN+rVV10": 1.6, "rev-vdW-DF2": 1.53, "RPBE": 1.57}, {"member": "bare Ru(0001)", "note": "Its own record lists a doubt.", "r²SCAN+rVV10": 1.5, "rev-vdW-DF2": 1.41, "RPBE": 1.43}, {"member": "bare Ta(110)", "note": "Other bonds changed too, so its value isn't this step's."}, {"member": "bare W(110)", "r²SCAN+rVV10": 1.35, "rev-vdW-DF2": 1.31, "RPBE": 1.35}], "agreement": {"margin": 0.03, "rev-vdW-DF2 against r²SCAN+rVV10": {"on_each_member's_sign": {"agree": 8, "disagree": 0}, "on_each_pair's_order": {"agree": 24, "disagree": 2, "too_close_to_tell": 2}, "mean_difference": -0.0688, "mean_absolute_difference_as_percent_of_the_mean_size": 4.4, "mean_absolute_difference_in_changes_between_members_as_percent_of_their_mean_size": 22.0}, "RPBE against r²SCAN+rVV10": {"on_each_member's_sign": {"agree": 8, "disagree": 0}, "on_each_pair's_order": {"agree": 22, "disagree": 1, "too_close_to_tell": 5}, "mean_difference": -0.0187, "mean_absolute_difference_as_percent_of_the_mean_size": 2.7, "mean_absolute_difference_in_changes_between_members_as_percent_of_their_mean_size": 26.0}}}, {"quantity": "the largest rise on the whole way from the reactants to the products, any desorption included, in eV", "methods_and_checks": [{"for": ["bare Co(0001)", "bare Rh(111)"], "about": "Plane-wave PAW DFT on slabs in the DFT code, with no zero-point terms. A learned potential proposed the structures, r²SCAN+rVV10 converged them, and any other method is a single point on those. This sort of step hasn't been checked against measurements. Where 17 of our saddles' energies from the gas were set against experiments, mostly for small molecules on silicon and metals, r²SCAN+rVV10 was off by 0.38 eV on average (70% of their mean size), and too low in 16. On the same structures the error was 0.30 eV (55%) in rev-vdW-DF2, 0.28 eV (51%) in RPBE. The methods' agreement is therefore also counted without them."}, {"for": ["bare Cu(111)", "bare Ir(111)", "bare Mo(110)", "bare Pt(111)", "bare Ru(0001)", "bare Ta(110)", "bare W(110)"], "about": "Plane-wave PAW DFT on slabs in the DFT code, with no zero-point terms. A learned potential proposed the structures, r²SCAN+rVV10 converged them, and any other method is a single point on those. This sort of step hasn't been checked against measurements. Where 17 of our saddles' energies from the gas were set against experiments, mostly for small molecules on silicon and metals, r²SCAN+rVV10 was off by 0.38 eV on average (70% of their mean size), and too low in 16. On the same structures the error was 0.30 eV (55%) in rev-vdW-DF2, 0.28 eV (51%) in RPBE. RPBE has no dispersion term, so can put a state that dispersion binds, as it does a large adsorbed molecule, far too high. The methods' agreement is therefore also counted without it."}], "members": [{"member": "bare Co(0001)", "r²SCAN+rVV10": 1.4, "rev-vdW-DF2": 1.26, "RPBE": 1.35}, {"member": "bare Cu(111)", "r²SCAN+rVV10": 1.75, "rev-vdW-DF2": 1.74, "RPBE": 1.79}, {"member": "bare Ir(111)", "r²SCAN+rVV10": 1.66, "rev-vdW-DF2": 1.57, "RPBE": 1.59}, {"member": "bare Mo(110)", "r²SCAN+rVV10": 1.35, "rev-vdW-DF2": 1.31, "RPBE": 1.4}, {"member": "bare Pt(111)", "note": "Its own record lists a doubt.", "r²SCAN+rVV10": 1.79, "rev-vdW-DF2": 1.72, "RPBE": 1.77}, {"member": "bare Rh(111)", "note": "Its own record lists a doubt.", "r²SCAN+rVV10": 1.6, "rev-vdW-DF2": 1.53, "RPBE": 1.57}, {"member": "bare Ru(0001)", "note": "Its own record lists a doubt.", "r²SCAN+rVV10": 1.5, "rev-vdW-DF2": 1.41, "RPBE": 1.43}, {"member": "bare Ta(110)", "note": "Other bonds changed too, so its value isn't this step's."}, {"member": "bare W(110)", "r²SCAN+rVV10": 1.35, "rev-vdW-DF2": 1.31, "RPBE": 1.35}], "agreement": {"margin": 0.03, "rev-vdW-DF2 against r²SCAN+rVV10": {"on_each_member's_sign": {"agree": 8, "disagree": 0}, "on_each_pair's_order": {"agree": 24, "disagree": 2, "too_close_to_tell": 2}, "mean_difference": -0.0688, "mean_absolute_difference_as_percent_of_the_mean_size": 4.4, "mean_absolute_difference_in_changes_between_members_as_percent_of_their_mean_size": 22.0}, "RPBE against r²SCAN+rVV10": {"on_each_member's_sign": {"agree": 8, "disagree": 0}, "on_each_pair's_order": {"agree": 22, "disagree": 1, "too_close_to_tell": 5}, "mean_difference": -0.0187, "mean_absolute_difference_as_percent_of_the_mean_size": 2.7, "mean_absolute_difference_in_changes_between_members_as_percent_of_their_mean_size": 26.0}}}, {"quantity": "the reaction energy, in eV", "methods_and_checks": [{"for": ["bare Co(0001)", "bare Rh(111)"], "about": "Plane-wave PAW DFT on slabs in the DFT code, with no zero-point terms. A learned potential proposed the structures, r²SCAN+rVV10 converged them, and any other method is a single point on those. This sort of step hasn't been checked against measurements. Where 17 of our saddles' energies from the gas were set against experiments, mostly for small molecules on silicon and metals, r²SCAN+rVV10 was off by 0.38 eV on average (70% of their mean size), and too low in 16. On the same structures the error was 0.30 eV (55%) in rev-vdW-DF2, 0.28 eV (51%) in RPBE. The methods' agreement is therefore also counted without them."}, {"for": ["bare Cu(111)", "bare Ir(111)", "bare Mo(110)", "bare Pt(111)", "bare Ru(0001)", "bare Ta(110)", "bare W(110)"], "about": "Plane-wave PAW DFT on slabs in the DFT code, with no zero-point terms. A learned potential proposed the structures, r²SCAN+rVV10 converged them, and any other method is a single point on those. This sort of step hasn't been checked against measurements. Where 17 of our saddles' energies from the gas were set against experiments, mostly for small molecules on silicon and metals, r²SCAN+rVV10 was off by 0.38 eV on average (70% of their mean size), and too low in 16. On the same structures the error was 0.30 eV (55%) in rev-vdW-DF2, 0.28 eV (51%) in RPBE. RPBE has no dispersion term, so can put a state that dispersion binds, as it does a large adsorbed molecule, far too high. The methods' agreement is therefore also counted without it."}], "members": [{"member": "bare Co(0001)", "r²SCAN+rVV10": -0.72, "rev-vdW-DF2": -0.56, "RPBE": -0.48}, {"member": "bare Cu(111)", "r²SCAN+rVV10": 0.22, "rev-vdW-DF2": 0.42, "RPBE": 0.51}, {"member": "bare Ir(111)", "r²SCAN+rVV10": -0.56, "rev-vdW-DF2": -0.51, "RPBE": -0.57}, {"member": "bare Mo(110)", "r²SCAN+rVV10": -1.65, "rev-vdW-DF2": -1.48, "RPBE": -1.4}, {"member": "bare Pt(111)", "note": "Its own record lists a doubt.", "r²SCAN+rVV10": -0.55, "rev-vdW-DF2": -0.44, "RPBE": -0.5}, {"member": "bare Rh(111)", "note": "Its own record lists a doubt.", "r²SCAN+rVV10": -0.41, "rev-vdW-DF2": -0.35, "RPBE": -0.24}, {"member": "bare Ru(0001)", "note": "Its own record lists a doubt.", "r²SCAN+rVV10": -1.09, "rev-vdW-DF2": -1.0, "RPBE": -0.92}, {"member": "bare Ta(110)", "note": "Its own record lists a doubt. It counts from a metastable form of the surface, which other members may not. Its path starts with a bond already parted, so its barrier may be only a later part's.", "r²SCAN+rVV10": -2.48, "rev-vdW-DF2": -2.16, "RPBE": -2.11}, {"member": "bare W(110)", "r²SCAN+rVV10": -1.74, "rev-vdW-DF2": -1.52, "RPBE": -1.45}], "agreement": {"margin": 0.03, "rev-vdW-DF2 against r²SCAN+rVV10": {"on_each_member's_sign": {"agree": 9, "disagree": 0}, "on_each_pair's_order": {"agree": 35, "disagree": 0, "too_close_to_tell": 1}, "mean_difference": 0.153, "mean_absolute_difference_as_percent_of_the_mean_size": 14.6, "mean_absolute_difference_in_changes_between_members_as_percent_of_their_mean_size": 10.5}, "RPBE against r²SCAN+rVV10": {"on_each_member's_sign": {"agree": 9, "disagree": 0}, "on_each_pair's_order": {"agree": 33, "disagree": 1, "too_close_to_tell": 2}, "mean_difference": 0.202, "mean_absolute_difference_as_percent_of_the_mean_size": 19.5, "mean_absolute_difference_in_changes_between_members_as_percent_of_their_mean_size": 14.6}}}]}